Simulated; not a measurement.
{"formula": "RbCaYCl6", "space_group": "P-31c", "property": "band gap", "method": {"name": "HSE06, without phonons or spin–orbit coupling, but for the values that name the coupling", "program": "dft"}, "notes": ["HSE06's band edges were sought on its k-mesh, at points where the ground state's bands lie at or near their edges, and where its own levels pointed to a narrower gap. So a place that symmetry doesn't fix is usually taken from those bands, and is only rough.", "Coordinates of k are in the reciprocal axes of the conventional cell."], "structure": {"cell": {"a": 7.05, "c": 13.527}, "sites": [["Rb", "2b", 0, 0, 0], ["Ca", "2c", "1/3", "2/3", 0.25], ["Y", "2d", "2/3", "1/3", 0.25], ["Cl", "12i", 0.0091, 0.3808, 0.6378]], "relaxed_in": "r²SCAN+rVV10", "starting_structure": "a calculated one from the Alexandria database"}, "values": {"band_gap_eV": 6.86, "gap_type": "indirect, but nearly direct", "valence_top_at": "near k = (0.33, 0, 0)", "conduction_bottom_at": "M", "least_direct_gap_eV": 6.89, "least_direct_gap_at": "near k = (0.43, 0, 0)", "band_gap_with_spin_orbit_eV": 6.85}, "ground_state": {"method": "r²SCAN+rVV10", "program": "dft", "energy_above_hull_meV_per_atom": 25, "band_gap_eV": 5.92, "magnetic_order": "none"}, "notes_on_the_results": {"notes": ["At their nearest, the two edges' k-points lie 0.17 Å⁻¹ apart.", "The gap with spin–orbit coupling is HSE06's, less the 0.01 eV that the coupling takes from the gap in r²SCAN on this structure."], "on_the_method": {"known_error": "In our tests on 19 halides to which it gave over 6 eV, HSE06 was 2 eV narrower than the measured gap on average."}}, "run_times": {"this_property": ["HSE06 single point with band energies (18 atoms, 12 k-points, bands at 6 k-points): 55 s on 16 vCPUs (Intel Xeon).", "r²SCAN single point, 2 runs (18 atoms): 7 s (32 k-points) and 22 s (75 k-points) on 4 vCPUs.", "r²SCAN single point with band energies, 3 runs (18 atoms, 32 k-points): from 8 s (bands at 30 k-points) to 12 s (bands at 18 k-points) on 16 vCPUs (Intel Xeon), summing to 31 s.", "r²SCAN+SOC single point with band energies (18 atoms, 32 k-points, with a search for the band edges over many further k-points): 33 s on 16 vCPUs (Intel Xeon).", "Together these used 34 vCPU-minutes.", "Of these, the runs added for a study of the band edges with spin–orbit coupling (methods run: r²SCAN, r²SCAN+SOC) used 19 vCPU-minutes.", "A calculation may also rest on runs that weren't added for it."]}}